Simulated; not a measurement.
{"formula": "Na2Ca3Br8", "space_group": "C2/m", "property": "lattice thermal conductivity", "of": {"temperature_K": 300}, "method": {"name": "the phonons' Boltzmann equation with three-phonon, four-phonon and isotope scattering, and wave-like tunnelling between branches, on forces from r²SCAN+rVV10", "program": "The DFT code, phono3py 4.13 and FourPhonon 1.3, with our own scripts for the force constants", "known_error": "In our test of r²SCAN near 300 K on 7 crystals with such strongly damped phonons, it was typically a factor of 1.4 from the measured value, and mostly too low."}, "notes": ["The crystal is taken as perfectly ordered, and any mixing of its elements on one kind of site, as in a solid solution, would usually lower the conductivity, and greatly if their masses differ widely.", "The conductivity is a mean over directions, for the perfect lattice as it is at 0 K, whether or not that survives to this temperature.", "The force constants were fitted to the forces in 108 randomly displaced supercells, with Born charges found by perturbation theory with r²SCAN.", "The strongest bonds set the cubic forces' share, which says little of a loosely held atom.", "The carriers' medians are weighted by the heat that each mode carries, and that of the free path needn't be the product of the other two. These medians follow whichever modes still carry the heat, so more scattering can raise them.", "The carriers' speed along a direction is only its part that way, and the figures that name no direction are of the mean.", "Branches are counted from the lowest at each wavevector.", "The phonons' mesh has 630 wavevectors, and a listed mode's share of the heat is that of all its equivalent wavevectors together. The modes nearest Γ also stand for the longer waves that the mesh misses, so their shares, and those of the lowest frequencies, depend on the mesh. The four-phonon rates are sampled at random, so the lifetime and share of a mode that is scattered mostly that way can be far off.", "Tunnelling between branches is in the conductivity, and is left out of the shares of the heat and of the medians.", "An element's sites are numbered in the order in which the structure lists them.", "Wavevectors q are in the reciprocal axes of the conventional cell.", "The remaining notes are on the crystal's structure and ground state.", "The gap of a halide in r²SCAN+rVV10 is typically 25 to 35% too narrow, by our tests."], "caution": "Some of these results are doubtful; see the notes after them.", "structure": {"cell": {"a": 13.383, "b": 8.446, "c": 7.217, "beta": 92.49}, "sites": [["Na", "4i", 0.2825, 0, 0.9769], ["Ca", "2a", 0, 0, 0], ["Ca", "4h", 0, 0.2547, 0.5], ["Br", "4i", 0.1198, 0, 0.3385], ["Br", "4i", 0.3789, 0, 0.6369], ["Br", "8j", 0.126, 0.2319, 0.8375]], "relaxed_in": "r²SCAN+rVV10", "starting_structure": "a calculated one from the Alexandria database"}, "values": {"conductivity_W_per_m_K": 0.68, "conductivity_by_axis_W_per_m_K": {"a": 0.48, "b": 0.73, "c": 0.81}, "principal_conductivities_W_per_m_K": [0.43, 0.73, 0.87], "isotopically_pure_conductivity_W_per_m_K": 0.68, "conductivity_in_100_nm_grains_W_per_m_K": 0.59, "conductivity_by_axis_within_one_100_nm_grain_W_per_m_K": {"a": 0.41, "b": 0.63, "c": 0.72}, "frequency_below_which_heat_is_carried_in_100_nm_grains_cm-1": {"50%": 29, "90%": 115}, "percent_of_heat_by_the_lowest_three_branches_in_100_nm_grains": 59, "lattice_thermal_diffusivity_mm2_per_s": 0.53, "isochoric_heat_capacity_MJ_per_m3_K": 1.28, "heat_carriers": {"median_free_path_nm": 9.5, "median_speed_km_per_s": 1.3, "median_lifetime_ps": 6.4, "percent_of_heat_capacity_that_carries_half_the_heat": 1.3}, "heat_carriers_along_the_best_direction": {"median_speed_km_per_s": 1.1, "median_lifetime_ps": 5.9, "percent_of_heat_capacity_that_carries_half_the_heat": 0.9}, "heat_carriers_along_the_worst_direction": {"median_speed_km_per_s": 0.79, "median_lifetime_ps": 6.2, "percent_of_heat_capacity_that_carries_half_the_heat": 0.88}, "frequency_below_which_heat_is_carried_cm-1": {"50%": 25, "90%": 103}, "percent_of_heat_by_frequency_cm-1": {"0 to 20": 36, "20 to 40": 31, "40 to 60": 12, "60 to 80": 7, "80 to 100": 3, "100 to 120": 3, "120 to 140": 0, "140 to 160": 1, "160 to 180": 1, "180 to 200": 2, "over 200": 5}, "percent_of_heat_by_branch": {"1": 16, "2": 28, "3": 22, "4": 2, "5": 2, "6": 4, "7 to 39": 27}, "modes_that_carry_the_most_heat": [{"branch": 3, "at": "q = (0, 1/7, 0)", "equivalent_wavevectors": 2, "frequency_cm-1": 18, "speed_km_per_s": 3.1, "lifetime_ps": 24, "percent_of_heat": 3.0}, {"branch": 3, "at": "q = (0, 0, 1/9)", "equivalent_wavevectors": 2, "frequency_cm-1": 16, "speed_km_per_s": 3.3, "lifetime_ps": 24, "percent_of_heat": 2.9}, {"branch": 3, "at": "q = (1/5, 0, 0)", "equivalent_wavevectors": 2, "frequency_cm-1": 14, "speed_km_per_s": 3.0, "lifetime_ps": 29, "percent_of_heat": 2.8}, {"branch": 3, "at": "q = (1/5, 1/7, 0)", "equivalent_wavevectors": 4, "frequency_cm-1": 21, "speed_km_per_s": 2.9, "lifetime_ps": 13, "percent_of_heat": 2.2}, {"branch": 2, "at": "q = (1/5, 1/7, 0)", "equivalent_wavevectors": 4, "frequency_cm-1": 13, "speed_km_per_s": 1.7, "lifetime_ps": 38, "percent_of_heat": 2.1}, {"branch": 2, "at": "q = (0, 1/7, 1/9)", "equivalent_wavevectors": 4, "frequency_cm-1": 13, "speed_km_per_s": 1.6, "lifetime_ps": 34, "percent_of_heat": 1.8}, {"branch": 2, "at": "q = (0, 0, 1/9)", "equivalent_wavevectors": 2, "frequency_cm-1": 8, "speed_km_per_s": 1.6, "lifetime_ps": 65, "percent_of_heat": 1.8}, {"branch": 2, "at": "q = (0, 1/7, 0)", "equivalent_wavevectors": 2, "frequency_cm-1": 9, "speed_km_per_s": 1.6, "lifetime_ps": 46, "percent_of_heat": 1.5}], "heat_capacity_weighted_anharmonic_linewidth_percent_of_frequency": 5.0, "that_linewidth_without_four_phonon_scattering_percent": 3.3, "cubic_forces_at_classical_thermal_displacements_percent_of_harmonic": 28, "four_phonon_percent_of_heat_carrying_phonons_scattering": 25, "tunnelling_percent_of_conductivity": 22}, "ground_state": {"method": "r²SCAN+rVV10", "program": "dft", "energy_above_hull_meV_per_atom": 19, "magnetic_order": "none"}, "notes_on_the_results": {"notes": ["The direction of the lowest principal value lies 20° from a.", "The conductivity would be 32% higher without four-phonon scattering, and 1% lower in the relaxation-time approximation.", "Our own correction for the longest sound waves, which phono3py's mesh samples poorly, gives 9% of the conductivity.", "The grains' walls are taken to scatter every phonon. The conductivity in grains includes 0.15 W/(m K) of tunnelling, which was calculated again with the walls' scattering added to the modes' widths. The values by axis within one grain include tunnelling.", "Tunnelling isn't calculated again for the mean values without four-phonon scattering and with one isotope of each element, but is held at 0.15 W/(m K).", "By the fitted force constants, the lowest optical mode at Γ is 38 cm⁻¹, with 94% of its kinetic energy on Br (80% on Br2 and 12% on Br3); and the lowest mode of the waves that double the cell, at the zone-boundary point q = (1, 0, 0), is 15 cm⁻¹, moving the atoms mostly along c, with 77% of its kinetic energy on Br (30% on Br1 and 24% on Br3) and 16% on Ca (10% on Ca2). Under 40 cm⁻¹ the fit can be off by tens of cm⁻¹, and can hide a weak instability. A mode can be low because its atoms are heavy, so these shares needn't show which atom is held most loosely.", "At 300 K its phonons are strongly damped. Heat then also shifts their frequencies, which is left out, and can change the value by a third or more.", "A separate calculation of its harmonic spectrum, by frozen waves, found no imaginary mode at its own wavevectors.", "The remaining notes are on the crystal's structure and ground state.", "The crystal's relaxation moved far from the starting structure."]}, "run_times": {"this_property": ["Drawing of randomly displaced supercells: 1 s on 4 vCPUs (AMD EPYC).", "r²SCAN+rVV10 single point, 110 runs: from 5 s (39 atoms, 4 k-points) to 41 s (65 atoms, 2×2×2 k-mesh) on 16 vCPUs, summing to 26 min.", "r²SCAN+rVV10 single point, 2 runs (39 atoms, 2 k-points): 27 s each on 4 vCPUs (Intel Xeon).", "r²SCAN DFPT permittivity and Born charges with their ground state (13 atoms, 30 k-points, further k-points of its own for the field's response): 30 s on 16 vCPUs (Intel Xeon).", "phono3py and FourPhonon, phonon Boltzmann transport with three-phonon scattering and randomly sampled four-phonon processes, after a fit of force constants to given forces (13 atoms, 630 three-phonon q-points): 4.0 min on 16 vCPUs (AMD EPYC).", "Together these used 8.2 vCPU-hours."]}}